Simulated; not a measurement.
{"film": "Al3Sc", "face": "Al₃Sc(111)", "precursor": "Sc(acac)3", "co_reactants": ["Al(CH3CH(CH2)CH3)3"], "abbreviations": {"CH3CH(CH2)CH3": "isobutyl, C4H9", "Hacac": "acetylacetone (enol), C5H8O2", "acac": "acetylacetonate, C5H7O2"}, "about": "A calculated cycle of thermal atomic layer deposition (ALD), in growth on one face of the film itself, so it says nothing of nucleation on another material. Its values are calculated, and use a measurement only where they say so. The precursor and the process may never have been tried, and volatility wasn't calculated. * marks an adsorbed species, (g) a gas and (s) a solid. Formulas show which atoms are joined, and no multiple bonds.", "caveat": "In rev-vdW-DF2's tests of this slab with Cl, CO and an adatom, a finer k-mesh than the energies' moved an energy of adsorption by up to 0.03 eV (2.3%), a wider cell (where the site was the same) by 0.04 eV (2.8%), and more held layers by 0.11 eV (7.6%), where the percentages are of those energies' mean size.", "series": ["Thermal ALD on Al₃Sc(111) with Al(CH3CH(CH2)CH3)3, in which the metal's precursor changes", "Thermal ALD on Al₃Sc(111) from Sc(acac)3, in which the co-reactant changes", "Thermal ALD from Sc(acac)3 and Al(CH3CH(CH2)CH3)3, in which the film or its face changes"], "conditions": "Sc(acac)3 at 10 Pa for 2 s, then Al(CH3CH(CH2)CH3)3 at 100 Pa for 10 s, each followed by 5 s in vacuum.", "method": {"slab": "The slab was cut from the crystal at rev-vdW-DF2's lattice (a = 4.094 Å), and is 7.3 Å thick, with its lowest 50% of atoms held and Al and Sc outermost. In rev-vdW-DF2 it had the lowest surface energy of 9 endings of 5 low-index faces that aren't polar, each in its smallest cell, at chemical potentials midway between those of the film's equilibria with its two neighbouring solids.", "dft": "Plane-wave PAW DFT in our DFT code. Each adsorbed fragment and each step was calculated alone on a slab about 11 to 14 Å wide. Learned potentials proposed poses and paths, and rev-vdW-DF2 gave the structures and the adsorbates' harmonic vibrations. r²SCAN+rVV10, optB88-vdW and RPBE are single points on those. optB88-vdW is close kin to rev-vdW-DF2, so their agreement shows little. RPBE has no dispersion, and can leave a molecule unbound on those structures, which acts as a false barrier to its landing, so its kinetics means little for bulky precursors.", "network": "The steps were listed by rule: the loss of each ligand, the scissions of small fragments, chosen transfers of H and of ligands, and the ways to volatile products. A step outside that list may be faster. A metal complex or silane that any of our cycles doses is taken only in the pose in which it lands, even where a step makes it on the face. Some have a form that is lower by 0.2 to about 2 eV, so such a step can be far too slow. A larger ligand breaks down only by the one or two routes that a rough search with the learned potential PET-MAD found easiest, and takes H in one order. That choice matters: for one Ru precursor, adding other cycles' carbon fragments cut the growth 7 to 600 times, and the precursor's own deposition thousands of times. The co-reactant by itself runs on all this cycle's steps, which depend on the precursor's ligands, so its own deposit, and whether growth counts as self-limited, can differ greatly between cycles on one face.", "rates": "Harmonic transition-state theory, on the adsorbates' own modes less a saddle's lowest, with those under 50 cm⁻¹ raised to that, and ideal gases with their full entropy. There's no tunnelling, and equivalent paths count once. Diffusion and a molecule's landing in its adsorbed state are assumed to have no barrier. An atom joins or leaves a solid, with no barrier, as a bare adatom. On a flat face a lone one usually lies well above the solid, so the last ligand may leave more easily at a real step or island. A metal atom can also do so with one of the face's O, as at a kink, and in a further run with one halogen. Either can give etching, which may or may not be real. Where DFT's layers of a compound film's own elements, or of Al or Zn, gather into islands, atoms also pass straight between those and the solids, which can speed etching as well as growth, though a step's values are a lone adatom's. Other atoms first have to leave theirs.", "simulation": "Our own mean-field rate equations, with 15 sites a nm² and nothing fitted to measurements, ran from the clean face for up to 100 cycles. Residues can go on building up for thousands, so even a growth that isn't marked as still changing may later fall, or stop. By-products never return, one with a metal, Si or B but no C or H leaves no faster than its vapour pressure in that functional allows (where it isn't also a reactant, and the calculated solids and 100 Pa of O2 can make it up; RPBE's is often many powers of ten above the others', and can give false etching), and the face keeps its structure. In a cycle, residues stay on top and block the face, and a solid that their chemical potentials favour is only noted. The precursor was also run by itself, on the steps that all its cycles on this face share, and once more with its metal's carbides, nitrides, oxides and phosphides free to grow and one atomic layer of the film within reach. Any carbon of its own can also become graphite, with no barrier, in a third such run, and in no other. In those three its own O, and its N except on a nitride, are crowded as its other fragments are. No other solid has a surface of its own, so the model can miss the growth of an oxide that ends a real window. The cycles ended sooner only where they repeated exactly, or were very slow to integrate. Any others are marked as still changing if their deposit varied by over 5% plus 0.005 atoms a nm² in the last 30, unless they swing. A swing's mean can depend on the time steps. The metal and each calculated compound of the film's two elements can grow, with no barrier to nucleation or to mixing, though a bare metal atom reaches a compound only through its pure solid, and one atomic layer of the earlier film can react in each cycle, or in the whole of a reactant's run by itself. Many windows rest on that depth. Bare foreign adatoms that are under 1e-20 a site name no solid, unless the face also holds islands of them, or bare carbon chains.", "crowding": "A fragment's binding weakens as in DFT's layers of it, or of one with the same two or more atoms other than H, and steeply beyond the densest, which a small cell can make too sharp for a large ligand. Any other, and NH3, is raised by the layer's spreading pressure times its van der Waals footprint, and if it's volatile by at most its binding. Any attraction in DFT's layers is left out, unless single atoms gather into islands. A gas with a calculated vapour pressure counts as volatile above 1e-4 Pa, a sharp switch that can itself start or stop the growth. Only this cycle's own layers lend their curves, so another cycle on this face may crowd the same fragment differently. A molecule that may lie on top of the layer takes almost no room, so one that evaporates slowly can pile up past a layer. A metal complex's saddle is raised as its reactants are, and any other by the mean of its two sides. There are no hydrogen bonds between unlike species, so NH3 and H2O are hindered too much. In 5678 of our rev-vdW-DF2 calculations of a fragment or a saddle in a layer of another, made after this rule was chosen, the mean rise was 0.52 eV, and 0.80 eV by this rule, whose mean error was 0.50 eV (77% of the rises' mean size). 40% of those layers were of O, CO, Cl or F, and 75% on pure metals. A full layer can jam, since a step's products need their whole size in it, which can give a false lack of growth. Growth can be very sensitive to those sizes: making one residue 7% smaller cut one cycle's a hundredfold, and giving fragments that differ only in H their own sizes, in place of one, moved some onsets by over 200 K, in several functionals alike. The model also assumes that H crowds only H, that bare metal atoms crowd only each other, that a co-reactant's own O, N, halogen, Si, B, Al or Zn species crowd only each other (but for O beside a halide or oxide precursor), and that all the rest crowd each other. In DFT's layers those groups do crowd each other. The assumption stands in for a real layer's defects and for reactions on top of it, so the groups' amounts can add up to more than a real face holds. One further run has a single group. Where a layer was calculated in two cells, and its lone fragment binds more strongly in the wider one than in the narrower, that gain is left out, as is any smaller repulsion."}, "checks_against_measurements": ["This model missed our pass mark against published processes (70% of each outcome right, and temperatures within 50 K, better than guessing their median and 75% in order). So did an earlier version, whose cases guided its changes. It ran at its own doses, on flat faces, and is fitted to no case, but wasn't built blind to any. Growth counted, self-limited or not, at any temperature that the paper tried, unless one foreign solid stayed favoured. The figures are rev-vdW-DF2's. Its new cases are too few for a pass. Of 6 processes that grew the metal, it grew it in 3, but all of those are just old cases with one more dose. In 6 that grew an oxide or a nitride, it grew no metal, but nothing else either. For 7 precursors, its temperatures of decomposition were a mean 219 K from the published ones (42% of the absolute temperature; +162 K with its sign), or 120 K (23%; +40 K) if their carbon can become graphite, against 85 K for guessing their median. Many of the published ones are only upper bounds, and one is disputed. On the old cases, which are no test of the changes, it grew the metal in 19 of the 24 that did (RPBE in 4, and rev-vdW-DF2 in 2 if every adsorbate crowds every other), and wrongly in 3 of the 11 that didn't. It was off by 78 K (16%; +58 K) in 18 lowest reported temperatures of growth, against 47 K for guessing, and by 267 K (50%; +255 K) in 8 of decomposition, or 126 K (24%; +37 K) with graphite, against 86 K. Temperatures outside 50 to 650 °C count as those ends, and without graphite 9 of the 15 precursors didn't decompose below 650 °C. Most of the processes that grew the metal burn the ligands of Ru, Rh or Ir, and none confirms the model's growth from a chloride, or of a silicide or an aluminide.", "Against the tabulated enthalpies of 26 whole reactions of 12 precursors (halides, carbonyls and RuO₄), for each molecule of precursor, the mean absolute error was 1.57 eV (47% of the mean size) in rev-vdW-DF2, 1.59 (47%) in r²SCAN+rVV10, 1.94 (57%) in optB88-vdW and 1.76 (52%) in RPBE. Every one was too far uphill in every method, so the methods' spread doesn't show this error. VASP repeated three of them in all but RPBE, and was a further 0.05 to 0.36 eV uphill (2% to 13% of the error). In rev-vdW-DF2, 93 differences between them of over 0.3 eV (5.1 on average) were 15% off, and 95% had the right sign. So rev-vdW-DF2 missed our pass mark (0.5 eV and 15%). For 3 that burn two precursors' ligands, the mean absolute error was 5.53 eV (8.9% of the mean size) in rev-vdW-DF2, 4.46 (7.1%) in r²SCAN+rVV10, 5.67 (9.1%) in optB88-vdW and 4.88 (7.8%) in RPBE. So rev-vdW-DF2 missed our pass mark (the same).", "Against 15 barriers of small molecules on Ru, Rh, Ir and NiAl, derived from measurements (three are those of functionals that match molecular beams, one of them RPBE), the mean absolute error was 0.41 eV (46% of the mean size) in rev-vdW-DF2, 0.50 (55%) in r²SCAN+rVV10, 0.35 (39%) in optB88-vdW and 0.16 (18%) in RPBE. On average rev-vdW-DF2 put the 7 from the gas 0.56 eV (77%) too low, the 5 splittings on the surface 0.29 eV (31%) too low and the 3 recombinations 0.28 eV (22%) too high. In rev-vdW-DF2, 29 differences between them of over 0.2 eV (0.87 on average) were 58% off, and 86% had the right sign. So rev-vdW-DF2 missed our pass mark (0.2 eV and 25%, with differences under 50% off and 85% right in sign). RPBE met it. Trends between faces are barely tested. No measured case had a halogen, a precursor or a large ligand, or was on Mo or a silicide.", "Against 9 binding energies of H, O and small molecules on Ru, Rh and Ir, derived from measurements, the mean absolute error was 0.33 eV (29% of the mean size) in rev-vdW-DF2, 0.49 (43%) in r²SCAN+rVV10, 0.33 (29%) in optB88-vdW and 0.29 (25%) in RPBE. In rev-vdW-DF2, all of them were too strong. RPBE's error is mostly that of NH₃ and two alkanes, which it binds too weakly or not at all. In rev-vdW-DF2, 7 differences between them of over 0.2 eV (0.61 on average) were 25% off, and 100% had the right sign. So rev-vdW-DF2 missed our pass mark (0.2 eV and 25%, with differences under 50% off and 85% right in sign). Trends between faces are barely tested. No measured case had a halogen, a precursor or a large ligand, or was on Mo or a compound."], "this_network": {"fragments": 70, "steps": {"with a saddle": 99, "with no saddle on their lowest proposed path": 2}, "layers": 14}, "how_steps_are_given": "Each functional's list is the reaction energy and the barrier (electronic, in eV), and log10 of the rate constant per second at 200, 300 and 400 °C. All are for the bare face, and count from reactants that lie apart, so crowding changes them. A rate is the constant times each reactant's coverage, and a landing's is for one site at its dose's pressure. The bonds and the prefactor are rev-vdW-DF2's, and the prefactor goes with the electronic barrier at 300 °C. The lists of fastest steps rank only scissions, chosen transfers and desorption, and not additions or most other reverse steps, which may be faster.", "cycle": {"simulation": "rev-vdW-DF2's at 400 °C", "outcome": "the cycles deposit an excess of the co-reactant's metal, with solid C favoured; the co-reactant by itself, from the clean face, goes on depositing its own metal", "route": "A closed route for one unit of film, which doesn't run at any useful rate. It's pieced together from the commonest steps in any of that simulation's cycles, with a preference for taking up a co-reactant and for ordinary by-products.", "net": {"reaction": "Sc(acac)3(g) + 6 Al(CH3CH(CH2)CH3)3(g) → Al3Sc(s) + 3 Al(CH3CH(CH2)CH3)2(acac)(g) + 6 CH3CH(CH3)CH3(g) + 6 CH3C(CH2)CH3(g)", "electronic energy, and free energy at 200, 300 and 400 °C with each gas at 1 bar, in eV": {"rev-vdW-DF2": [-2.06, -7.81, -8.95, -10.06], "r²SCAN+rVV10": [-2.02, -7.77, -8.91, -10.02], "optB88-vdW": [-1.43, -7.18, -8.32, -9.43], "RPBE": [-3.68, -9.43, -10.57, -11.68]}, "agreement": "The functionals agree on the sign at 300 °C, where they differ by up to 2.25 eV, or 24% of its mean size.", "by_other_methods": {"about": "Enthalpy at 298 K, partly from measurement. The gases and the solid's free atoms are in each method, in Gaussians, with rev-vdW-DF2's vibrations. The atoms condense by their elements' measured enthalpies of sublimation (CRC Handbook, 2000), and a compound forms from its elements in rev-vdW-DF2. It has no spin–orbit coupling, whose lowering of a heavy atom would put deposition further downhill. No rate or simulation uses it. Against the tabulated enthalpies of 12 reductions of gaseous halides and oxides by H₂, the mean absolute error was 0.46 eV (20% of the mean size) in ωB97M-V, 0.55 (23%) in ωB97M(2) and 0.35 (15%) in CCSD(T). So ωB97M-V missed our pass mark (0.5 eV and 15%). On the 26 reactions by which the slabs' methods were checked, the mean absolute error was 0.72 eV (21% of the mean size) in ωB97M-V, 0.85 (25%) in ωB97M(2) and 0.32 (9.4%) in CCSD(T). On the 3 that burn ligands, the mean absolute error was 1.68 eV (2.7% of the mean size) in ωB97M-V, 1.68 (2.7%) in ωB97M(2) and 0.32 (2.1%) in CCSD(T) (on the 1 that gave a value). No scored case had Rh or Ir.", "enthalpy_at_25_°C_eV": {"ωB97M-V": -1.53, "ωB97M(2)": -1.57}}}, "doses": [{"dose": "Sc(acac)3", "sum": "2 Al(s) + Sc(acac)3(g) → 2 Al(acac)* + Sc(acac)*", "steps": [{"step": "Sc(acac)3(g) → Sc(acac)3*", "rev-vdW-DF2": [-2.92, 0.0, 3.6, 3.6, 3.6], "r²SCAN+rVV10": [-3.1, 0.0, 3.6, 3.6, 3.6], "optB88-vdW": [-3.14, 0.0, 3.6, 3.6, 3.6], "RPBE": [0.71, 0.71, -13.2, -11.9, -10.9]}, {"step": "Sc(acac)3* → Sc(acac)2* + acac*", "note": "Its top is the highest of several saddles.", "rev-vdW-DF2": [0.02, 0.54, 7.2, 8.2, 8.9], "r²SCAN+rVV10": [0.1, 0.72, 5.4, 6.7, 7.6], "optB88-vdW": [0.08, 0.58, 6.9, 7.9, 8.7], "RPBE": [0.12, 0.24, 10.4, 10.9, 11.2], "bonds_at_the_saddle": "Sc–O 3.33 Å", "log10_prefactor": 13.0}, {"step": "Sc(acac)2* → Sc(acac)* + acac*", "rev-vdW-DF2": [0.62, 0.76, 5.5, 7.0, 8.0], "r²SCAN+rVV10": [0.66, 0.83, 4.8, 6.4, 7.5], "optB88-vdW": [0.67, 0.76, 5.5, 7.0, 8.0], "RPBE": [-0.34, 0.06, 13.0, 13.1, 13.1], "bonds_at_the_saddle": "Sc–C 3.26 Å", "log10_prefactor": 13.7}, {"step": "Al(s) → Al*", "times": "2", "reaction_energy_eV": {"rev-vdW-DF2": 0.05, "r²SCAN+rVV10": 0.04, "optB88-vdW": -0.02, "RPBE": 0.1}}, {"step": "Al* + acac* → Al(acac)*", "times": "2", "note": "Its top is the highest of several saddles.", "rev-vdW-DF2": [0.1, 0.86, 3.0, 4.5, 5.6], "r²SCAN+rVV10": [0.09, 1.14, 0.0, 2.1, 3.5], "optB88-vdW": [0.13, 0.85, 3.1, 4.6, 5.7], "RPBE": [-0.4, 1.3, -1.6, 0.7, 2.4], "bonds_at_the_saddle": "Al–C 3.24 Å", "log10_prefactor": 12.1}]}, {"dose": "Al(CH3CH(CH2)CH3)3", "sum": "6 Al(CH3CH(CH2)CH3)3(g) + 2 Al(acac)* + Sc(acac)* → Al3Sc(s) + 2 Al(s) + 3 Al(CH3CH(CH2)CH3)2(acac)(g) + 6 CH3CH(CH3)CH3(g) + 6 CH3C(CH2)CH3(g)", "steps": [{"step": "Al(CH3CH(CH2)CH3)3(g) → Al(CH3CH(CH2)CH3)3*", "times": "6", "rev-vdW-DF2": [-1.57, 0.0, 4.8, 4.7, 4.7], "r²SCAN+rVV10": [-1.59, 0.0, 4.8, 4.7, 4.7], "optB88-vdW": [-1.68, 0.0, 4.8, 4.7, 4.7], "RPBE": [0.37, 0.37, -5.5, -4.7, -4.1]}, {"step": "Al(CH3CH(CH2)CH3)3* → Al(CH3CH(CH2)CH3)2* + CH3CH(CH2)CH3*", "times": "6", "rev-vdW-DF2": [-0.43, 0.26, 8.9, 9.4, 9.7], "r²SCAN+rVV10": [-0.48, 0.24, 9.1, 9.5, 9.8], "optB88-vdW": [-0.35, 0.3, 8.5, 9.0, 9.4], "RPBE": [-0.51, 0.31, 8.3, 8.9, 9.3], "bonds_at_the_saddle": "Al–C 2.71 Å", "log10_prefactor": 11.6}, {"step": "Al(CH3CH(CH2)CH3)2* → Al(CH3CH(CH2)CH3)* + CH3CH(CH2)CH3*", "times": "3", "rev-vdW-DF2": [0.1, 0.84, 4.5, 6.0, 7.0], "r²SCAN+rVV10": [0.0, 0.83, 4.5, 6.0, 7.1], "optB88-vdW": [0.16, 0.83, 4.6, 6.1, 7.1], "RPBE": [0.14, 0.84, 4.5, 6.0, 7.1], "bonds_at_the_saddle": "Al–C 3.18 Å", "log10_prefactor": 13.3}, {"step": "Al(acac)* → Al* + acac*", "times": "2", "note": "Its top is the highest of several saddles.", "rev-vdW-DF2": [-0.1, 0.76, 4.0, 5.3, 6.2], "r²SCAN+rVV10": [-0.09, 1.05, 0.9, 2.7, 4.1], "optB88-vdW": [-0.13, 0.73, 4.3, 5.6, 6.5], "RPBE": [0.4, 1.7, -6.0, -3.0, -0.8], "bonds_at_the_saddle": "Al–C 3.24 Å", "log10_prefactor": 12.0}, {"step": "Sc(acac)* → Sc* + acac*", "rev-vdW-DF2": [1.34, 1.82, -6.4, -3.1, -0.8], "r²SCAN+rVV10": [1.44, 2.01, -8.4, -4.8, -2.2], "optB88-vdW": [1.34, 1.81, -6.2, -3.0, -0.6], "RPBE": [1.9, 2.52, -13.9, -9.2, -6.0], "bonds_at_the_saddle": "Sc–C 3.76 Å", "log10_prefactor": 12.9}, {"step": "Al(CH3CH(CH2)CH3)2* + acac* → Al(CH3CH(CH2)CH3)2(acac)*", "times": "3", "note": "Its top is the highest of several saddles.", "rev-vdW-DF2": [0.26, 0.69, 4.6, 5.8, 6.7], "r²SCAN+rVV10": [0.18, 0.65, 5.1, 6.2, 7.0], "optB88-vdW": [0.24, 0.6, 5.5, 6.6, 7.4], "RPBE": [0.72, 1.1, 0.2, 2.2, 3.6], "bonds_at_the_saddle": "Al–O 1.88 Å", "log10_prefactor": 11.9}, {"step": "Al(CH3CH(CH2)CH3)2(acac)* → Al(CH3CH(CH2)CH3)2(acac)(g)", "times": "3", "rev-vdW-DF2": [1.61, 1.61, 3.5, 6.5, 8.6], "r²SCAN+rVV10": [1.7, 1.7, 2.6, 5.7, 7.9], "optB88-vdW": [1.73, 1.73, 2.3, 5.5, 7.7], "RPBE": [-0.93, 0.0, 13.0, 13.1, 13.1], "log10_prefactor": 20.7}, {"step": "Al(CH3CH(CH2)CH3)* → Al* + CH3CH(CH2)CH3*", "times": "3", "rev-vdW-DF2": [0.27, 1.19, 0.8, 3.0, 4.5], "r²SCAN+rVV10": [0.3, 1.37, -1.0, 1.4, 3.2], "optB88-vdW": [0.32, 1.19, 0.8, 2.9, 4.5], "RPBE": [0.59, 1.35, -0.8, 1.6, 3.3], "bonds_at_the_saddle": "Al–C 3.03 Å", "log10_prefactor": 13.4}, {"step": "CH3CH(CH2)CH3* → CH3C(CH2)CH3* + H*", "times": "6", "rev-vdW-DF2": [0.19, 0.65, 7.8, 8.8, 9.5], "r²SCAN+rVV10": [0.21, 0.73, 7.0, 8.1, 8.9], "optB88-vdW": [0.13, 0.65, 7.8, 8.8, 9.5], "RPBE": [0.06, 0.7, 7.3, 8.4, 9.1], "bonds_at_the_saddle": "C–H 1.53 Å", "log10_prefactor": 14.5}, {"step": "CH3CH(CH2)CH3* + H* → CH3CH(CH3)CH3*", "times": "6", "rev-vdW-DF2": [-0.15, 1.15, 1.5, 3.6, 5.1], "r²SCAN+rVV10": [-0.09, 1.27, 0.2, 2.5, 4.2], "optB88-vdW": [-0.2, 1.18, 1.2, 3.4, 4.9], "RPBE": [-0.56, 1.09, 2.1, 4.1, 5.5], "bonds_at_the_saddle": "C–H 1.66 Å", "log10_prefactor": 13.7}, {"step": "CH3CH(CH3)CH3* → CH3CH(CH3)CH3(g)", "times": "6", "rev-vdW-DF2": [0.44, 0.44, 11.0, 11.7, 12.1], "r²SCAN+rVV10": [0.43, 0.43, 11.1, 11.7, 12.1], "optB88-vdW": [0.52, 0.52, 10.1, 10.9, 11.5], "RPBE": [-0.16, 0.0, 13.0, 13.1, 13.1], "log10_prefactor": 15.5}, {"step": "CH3C(CH2)CH3* → CH3C(CH2)CH3(g)", "times": "6", "rev-vdW-DF2": [0.63, 0.63, 9.8, 10.8, 11.5], "r²SCAN+rVV10": [0.67, 0.67, 9.4, 10.5, 11.2], "optB88-vdW": [0.69, 0.69, 9.2, 10.3, 11.1], "RPBE": [-0.06, 0.0, 13.0, 13.1, 13.1], "log10_prefactor": 16.4}, {"step": "Sc* → Sc(s)", "reaction_energy_eV": {"rev-vdW-DF2": -0.43, "r²SCAN+rVV10": -0.4, "optB88-vdW": -0.45, "RPBE": -0.41}}, {"step": "1/3 Sc(s) + Al* → 1/3 Al3Sc(s)", "times": "3", "reaction_energy_eV": {"rev-vdW-DF2": -0.69, "r²SCAN+rVV10": -0.7, "optB88-vdW": -0.63, "RPBE": -0.69}}, {"step": "Al* → Al(s)", "times": "2", "reaction_energy_eV": {"rev-vdW-DF2": -0.05, "r²SCAN+rVV10": -0.04, "optB88-vdW": 0.02, "RPBE": -0.1}}]}]}, "competing_reactions": {"fastest_steps_of_each_reactant_and_ligand": {"Sc(acac)3*": [{"step": "Sc(acac)3* → Sc(acac)2* + acac*", "values": "as above"}, {"step": "Sc(acac)3* → Sc(CH3C(O)CHC(CH2)O)(acac)2* + H*", "rev-vdW-DF2": [-0.19, 0.7, 5.9, 6.9, 7.6], "r²SCAN+rVV10": [-0.2, 0.69, 6.0, 7.0, 7.7], "optB88-vdW": [-0.16, 0.7, 5.8, 6.8, 7.6], "RPBE": [0.25, 1.12, 1.3, 3.1, 4.4], "bonds_at_the_saddle": "C–H 1.56 Å", "log10_prefactor": 13.0}, {"step": "Sc(acac)3* → Sc(acac)3(g)", "rev-vdW-DF2": [2.92, 2.92, -8.9, -3.4, 0.4], "r²SCAN+rVV10": [3.1, 3.1, -10.8, -5.0, -1.0], "optB88-vdW": [3.14, 3.14, -11.2, -5.3, -1.2], "RPBE": [-0.71, 0.0, 13.0, 13.1, 13.1], "log10_prefactor": 22.3}], "Al(CH3CH(CH2)CH3)3*": [{"step": "Al(CH3CH(CH2)CH3)3* → Al(CH3CH(CH2)CH3)2* + CH3CH(CH2)CH3*", "values": "as above"}, {"step": "Al(CH3CH(CH2)CH3)3* → Al(CH3CH(CH2)CH3)3(g)", "rev-vdW-DF2": [1.57, 1.57, 2.6, 5.4, 7.4], "r²SCAN+rVV10": [1.59, 1.59, 2.4, 5.2, 7.2], "optB88-vdW": [1.68, 1.68, 1.4, 4.4, 6.5], "RPBE": [-0.37, 0.0, 13.0, 13.1, 13.1], "log10_prefactor": 19.2}], "acac*": [{"step": "acac* → CH3CCHC(CH3)O* + O*", "rev-vdW-DF2": [-1.69, 0.28, 9.7, 10.2, 10.5], "r²SCAN+rVV10": [-1.82, 0.28, 9.8, 10.2, 10.5], "optB88-vdW": [-1.75, 0.25, 10.0, 10.4, 10.7], "RPBE": [-1.32, 0.64, 5.9, 7.0, 7.8], "bonds_at_the_saddle": "C–O 1.76 Å", "log10_prefactor": 12.6}, {"step": "acac* → CH3C(O)CHC(CH2)O* + H*", "rev-vdW-DF2": [-0.06, 0.77, 5.8, 7.0, 7.8], "r²SCAN+rVV10": [-0.15, 0.78, 5.7, 6.9, 7.7], "optB88-vdW": [-0.1, 0.81, 5.5, 6.7, 7.5], "RPBE": [0.2, 1.09, 2.4, 4.2, 5.4], "bonds_at_the_saddle": "C–H 1.53 Å", "log10_prefactor": 13.8}], "CH3CH(CH2)CH3*": [{"step": "CH3CH(CH2)CH3* → CH3C(CH2)CH3* + H*", "values": "as above"}]}, "the_precursor_alone": {"about": "One dose and purge of the precursor on the clean face at 400 °C, in rev-vdW-DF2's simulation.", "gases_given_off_less_taken_up_per_nm2": {"H2(g)": 6.0, "Sc(acac)3(g)": -0.8, "CH3CCH(g)": 0.45, "C2H2(g)": 0.23, "CH3C(O)CHCCH2(g)": 0.0056}, "left_on_each_nm2": {"O*": 4.0, "C2*": 3.9, "C*": 0.48, "Sc(acac)*": 0.26, "Al*": 0.13, "Al(acac)*": 0.077}, "one_of_its_routes": "Sc(acac)3(g) → Sc(acac)* + 2 CH3CCH(g) + 3 H2(g) + 2 C2* + 4 O*", "steps": [{"step": "Sc(acac)3(g) → Sc(acac)3*", "values": "as above"}, {"step": "Sc(acac)3* → Sc(acac)2* + acac*", "values": "as above"}, {"step": "Sc(acac)2* → Sc(acac)* + acac*", "values": "as above"}, {"step": "acac* → CH3CCHC(CH3)O* + O*", "times": "2", "values": "as above"}, {"step": "CH3CCHC(CH3)O* → CH3CCHCCH3* + O*", "times": "2", "rev-vdW-DF2": [-1.7, 0.58, 7.4, 8.4, 9.1], "r²SCAN+rVV10": [-1.81, 0.58, 7.4, 8.4, 9.1], "optB88-vdW": [-1.76, 0.55, 7.7, 8.7, 9.3], "RPBE": [-1.49, 0.68, 6.3, 7.5, 8.4], "bonds_at_the_saddle": "C–O 1.81 Å", "log10_prefactor": 13.5}, {"step": "CH3CCHCCH3* → CH3CCHCCH2* + H*", "times": "2", "rev-vdW-DF2": [0.43, 0.95, 4.1, 5.6, 6.7], "r²SCAN+rVV10": [0.46, 1.02, 3.3, 4.9, 6.1], "optB88-vdW": [0.4, 0.95, 4.0, 5.6, 6.6], "RPBE": [0.52, 1.03, 3.2, 4.9, 6.1], "bonds_at_the_saddle": "C–H 1.73 Å", "log10_prefactor": 13.9}, {"step": "CH3CCHCCH2* → CH2CCHCCH2* + H*", "times": "2", "rev-vdW-DF2": [0.25, 0.86, 5.3, 6.6, 7.6], "r²SCAN+rVV10": [0.2, 0.91, 4.8, 6.2, 7.2], "optB88-vdW": [0.24, 0.88, 5.0, 6.4, 7.4], "RPBE": [0.31, 0.92, 4.6, 6.1, 7.1], "bonds_at_the_saddle": "C–H 1.65 Å", "log10_prefactor": 14.2}, {"step": "CH2CCHCCH2* → CH2CCH* + CH2C*", "times": "2", "rev-vdW-DF2": [0.2, 1.09, 2.6, 4.6, 5.9], "r²SCAN+rVV10": [0.21, 1.2, 1.5, 3.7, 5.2], "optB88-vdW": [0.11, 1.05, 3.1, 5.0, 6.3], "RPBE": [0.19, 1.18, 1.8, 3.9, 5.3], "bonds_at_the_saddle": "C–C 2.13 Å", "log10_prefactor": 14.2}, {"step": "CH2C* → CHC* + H*", "times": "2", "rev-vdW-DF2": [0.2, 1.01, 3.8, 5.5, 6.6], "r²SCAN+rVV10": [0.03, 1.01, 3.8, 5.4, 6.6], "optB88-vdW": [0.19, 1.06, 3.3, 5.0, 6.2], "RPBE": [0.46, 1.13, 2.6, 4.4, 5.7], "bonds_at_the_saddle": "C–H 1.57 Å", "log10_prefactor": 14.4}, {"step": "CHC* → C2* + H*", "times": "2", "rev-vdW-DF2": [-0.21, 0.88, 5.0, 6.4, 7.5], "r²SCAN+rVV10": [-0.19, 1.01, 3.7, 5.4, 6.5], "optB88-vdW": [-0.26, 0.89, 4.9, 6.4, 7.4], "RPBE": [-0.07, 0.99, 3.9, 5.5, 6.7], "bonds_at_the_saddle": "C–H 1.58 Å", "log10_prefactor": 14.2}, {"step": "CH2CCH* + H* → CH3CCH*", "times": "2", "rev-vdW-DF2": [-0.27, 0.73, 5.5, 6.9, 7.8], "r²SCAN+rVV10": [-0.25, 0.82, 4.6, 6.1, 7.2], "optB88-vdW": [-0.28, 0.76, 5.2, 6.6, 7.6], "RPBE": [-0.5, 0.7, 5.8, 7.1, 8.0], "bonds_at_the_saddle": "C–H 1.71 Å", "log10_prefactor": 13.3}, {"step": "CH3CCH* → CH3CCH(g)", "times": "2", "rev-vdW-DF2": [2.22, 2.22, -5.9, -1.9, 0.8], "r²SCAN+rVV10": [2.37, 2.37, -7.5, -3.2, -0.3], "optB88-vdW": [2.24, 2.24, -6.1, -2.1, 0.7], "RPBE": [1.42, 1.42, 2.5, 5.1, 6.8], "log10_prefactor": 17.6}, {"step": "2 H* → H2*", "times": "3", "note": "Its top is the highest of several saddles.", "rev-vdW-DF2": [0.59, 1.05, 2.3, 4.3, 5.6], "r²SCAN+rVV10": [0.71, 1.14, 1.3, 3.5, 4.9], "optB88-vdW": [0.6, 1.1, 1.8, 3.8, 5.2], "RPBE": [0.52, 1.03, 2.5, 4.4, 5.8], "bonds_at_the_saddle": "H–H 1.01 Å", "log10_prefactor": 13.5}, {"step": "H2* → H2(g)", "times": "3", "rev-vdW-DF2": [0.28, 0.28, 11.8, 12.1, 12.3], "r²SCAN+rVV10": [0.3, 0.3, 11.5, 11.9, 12.2], "optB88-vdW": [0.27, 0.27, 11.9, 12.2, 12.4], "RPBE": [0.09, 0.09, 13.0, 13.1, 13.1], "log10_prefactor": 14.6}]}, "by_thermodynamics": {"about": "Each reactant's most favourable overall reaction by itself or with the film, whatever its rate, among the calculated solids and this network's gases, by rev-vdW-DF2's free energy at 300 °C.", "Sc(acac)3": {"reaction": "20/3 Al3Sc(s) + Sc(acac)3(g) → 5 Al4C3(s) + 2 Sc2O3(s) + 11/3 ScH2(s) + 41/6 H2(g)", "electronic energy, and free energy at 200, 300 and 400 °C with each gas at 1 bar, in eV": {"rev-vdW-DF2": [-19.54, -23.54, -23.83, -24.15], "r²SCAN+rVV10": [-22.09, -26.09, -26.38, -26.7], "optB88-vdW": [-23.13, -27.12, -27.42, -27.74], "RPBE": [-10.64, -14.64, -14.93, -15.25]}, "agreement": "The functionals agree on the sign at 300 °C, where they differ by up to 12.49 eV, or 54% of its mean size."}, "Al(CH3CH(CH2)CH3)3": {"reaction": "5 Al3Sc(s) + Al(CH3CH(CH2)CH3)3(g) → 4 Al4C3(s) + 5 ScH2(s) + 17/2 H2(g)", "electronic energy, and free energy at 200, 300 and 400 °C with each gas at 1 bar, in eV": {"rev-vdW-DF2": [-2.2, -8.11, -8.73, -9.39], "r²SCAN+rVV10": [-3.0, -8.91, -9.53, -10.18], "optB88-vdW": [-4.45, -10.36, -10.99, -11.64], "RPBE": [3.6, -2.31, -2.93, -3.59]}, "agreement": "The functionals agree on the sign at 300 °C, where they differ by up to 8.06 eV, or 100% of its mean size."}}, "decomposition_in_the_gas": {"method": "Single points in Gaussian bases in our DFT code, on PBE0-D3(BJ) structures, for the single steps that a search with the learned potential OrbMol-v2 found likeliest. Saddles have transition-state theory's rates, and bonds that break without one a ceiling, from rejoining at every collision. The rates are for 10 Pa of the vapour in 100 Pa of N2, and are forward ones alone, so less is lost where the products rejoin. Surfaces, chains and routes of several steps aren't counted, and can be far faster. Against 5 measured rates of silanes' and aluminium alkyls' eliminations at high pressure, the rates were off by a mean factor of 18.1 in ωB97M-V, 19.8 in PBE0-D3(BJ) and 86.0 in r²SCAN-D4. As free-energy barriers, in ωB97M-V, 8 differences between them of over 0.2 eV (0.68 on average) were 29% off, and 100% had the right sign. So ωB97M-V missed our pass mark (tenfold, with differences under 50% off and 85% right in sign). No transition metal's rate was checked, nor the slowing at low pressure. These rates aren't in the simulation.", "Sc(acac)3": {"fastest_at_400_°C": "Sc(acac)3 → Sc(CH3C(O)CHC(CH2)O)(acac) + Hacac", "log10 of a ceiling on the calculated channels' forward rate per second at 200, 300 and 400 °C": {"ωB97M-V": [-12.7, -7.0, -3.0], "PBE0-D3(BJ)": [-10.7, -5.3, -1.6], "r²SCAN-D4": [-11.4, -6.0, -2.1], "ωB97M(2)": [-13.0, -7.3, -3.2]}}, "Al(CH3CH(CH2)CH3)3": {"fastest_at_400_°C": "Al(CH3CH(CH2)CH3)3 → AlH(CH3CH(CH2)CH3)2 + CH3C(CH2)CH3", "doubts": ["Some of these results are doubtful; see the notes after them."], "log10 of the calculated channels' forward rate per second at 200, 300 and 400 °C": {"ωB97M-V": [1.4, 3.6, 5.1], "PBE0-D3(BJ)": [2.2, 4.3, 5.7], "r²SCAN-D4": [3.6, 5.4, 6.4], "ωB97M(2)": [1.1, 3.3, 4.9], "CCSD(T)": [1.1, 3.3, 4.9]}, "notes_on_the_results": {"doubts": ["This molecule is one of the check's. At 140 °C and high pressure, ωB97M-V's rate for single molecules is 280 times too fast."]}}}}, "simulated_growth": {"about": "Simulated every 25 °C. Growth is the metal's atoms a nm² in the last cycle, and counts from 0.15. It's unlimited, as in chemical vapour deposition, if it's over 30 or if a dose of the precursor by itself still deposits over a quarter as much after 200 to 1,900 s of it, on the shared steps, which lack any traps or routes that this cycle's add. That deposit may then still be changing, by tenfold or more. What one reactant deposits otherwise is named at about that share, and etching is a net loss of the metal. Such rates assume an endless supply of gas. Self-limited growth needn't be saturated, since the cycle may clear the residues that stop a reactant by itself. A window is where growth is self-limited, the metal's share of the deposit is within 9 at.% of the film's, the precursor doesn't go on depositing with its residues, and no foreign solid is named. One is named only if it's favoured at the end of every dose (in unlimited growth, of the precursor's), among the elements and the incomplete set of compounds, nearly all binary, that were calculated. The face also has to hold over one atom a nm² of each of its foreign elements, even if only in whole ligands, so a solid may be favoured within a window too. Of several, the one that gains most for each of its atoms is named, though another may be more stable. All four functionals put every checked deposition from a halide, a carbonyl or RuO4 too far uphill, by about half of its enthalpy's mean size, so a lack of growth, or etching, may be false even where they agree.", "doubt": "The precursor's carbon has no sink in the model's main runs, so any that stays shuts the face, and limits the growth by assumption. A lack of deposition by the precursor alone, or a window's upper end, is therefore no sign that it's stable. In the other limit, if its carbon can also become graphite with no barrier, which may be too easy, the precursor alone still stops up to 650 °C in rev-vdW-DF2. Other residues, or fragments that don't reach bare C, can still shut the face, so that is no sign of stability either.", "rev-vdW-DF2": {"outcomes": {"50 to 75 °C": "no growth of Al3Sc, with solid Sc2O3 favoured", "100 °C": "no growth of Al3Sc, with solid Al2O3 favoured; the co-reactant by itself, from the clean face, goes on depositing its own metal", "125 °C": "no growth of Al3Sc, with solid C favoured; the co-reactant by itself, from the clean face, goes on depositing its own metal", "150 to 650 °C": "the cycles deposit an excess of the co-reactant's metal, with solid C favoured; the co-reactant by itself, from the clean face, goes on depositing its own metal"}, "°C": [100, 150, 200, 250, 300, 350, 400], "Sc in a cycle": [0, 0, 0, 0, 0, 0, 0], "Al in a cycle": [0.14, 8.2, 210, 3100, 28000, 170000, 550000], "Sc from the precursor alone, with no sink for its carbon": [0, 0, 0, 0, 0, 0, 0], "Sc from the precursor alone, if its residues can form solids, and its carbon graphite, with no barrier": [0, 0, 0, 0, 0, 0.016, 0.012], "atoms from Al(CH3CH(CH2)CH3)3 alone, in one dose after a long exposure of the clean face": [0.16, 9.4, 210, 3100, 28000, 170000, 600000], "C left in broken ligands by its first dose": [8.2, 8.1, 6.8, 6.8, 6.9, 7.2, 8.4], "at_125_°C_where_the_cycles_give_no_growth": {"left_on_each_nm2": {"Al*": 14, "O*": 3.2, "Al(CH3CH(CH2)CH3)*": 3.0, "CH3CCHCCH3*": 1.3}}}, "r²SCAN+rVV10": {"outcomes": {"50 to 125 °C": "no growth of Al3Sc, with solid Sc2O3 favoured", "150 °C": "no growth of Al3Sc, with solid C favoured", "175 °C": "no growth of Al3Sc, with solid C favoured; the co-reactant by itself, from the clean face, goes on depositing its own metal", "200 to 650 °C": "the cycles deposit an excess of the co-reactant's metal, with solid C favoured; the co-reactant by itself, from the clean face, goes on depositing its own metal"}, "°C": [100, 150, 200, 250, 300, 350, 400], "Sc in a cycle": [0, 0, 0, 0, 0, 0, 0], "Al in a cycle": [0, 0, 3.7, 65, 810, 6500, 37000], "Sc from the precursor alone, with no sink for its carbon": [0, 0, 0, 0, 0, 0, 0.0094], "Sc from the precursor alone, if its residues can form solids, and its carbon graphite, with no barrier": [0, 0, 0, 0, 0, 0, 0.017], "atoms from Al(CH3CH(CH2)CH3)3 alone, in one dose after a long exposure of the clean face": [0, 0.098, 4.1, 66, 820, 6900, 41000], "C left in broken ligands by its first dose": [8.2, 8.1, 7.8, 6.7, 6.7, 6.8, 7.1], "at_175_°C_where_the_cycles_give_no_growth": {"left_on_each_nm2": {"Al*": 14, "O*": 3.2, "Al(CH3CH(CH2)CH3)*": 3.1, "C2*": 2.5}}}, "optB88-vdW": {"outcomes": {"50 to 75 °C": "no growth of Al3Sc, with solid Sc2O3 favoured", "100 °C": "no growth of Al3Sc, with solid Al2O3 favoured; the co-reactant by itself, from the clean face, goes on depositing its own metal", "125 °C": "no growth of Al3Sc, with solid C favoured; the co-reactant by itself, from the clean face, goes on depositing its own metal", "150 to 650 °C": "the cycles deposit an excess of the co-reactant's metal, with solid C favoured; the co-reactant by itself, from the clean face, goes on depositing its own metal"}, "°C": [100, 150, 200, 250, 300, 350, 400], "Sc in a cycle": [0, 0, 0, 0, 0, 0, 0], "Al in a cycle": [0, 5.8, 190, 2900, 26000, 26000, 72000], "Sc from the precursor alone, with no sink for its carbon": [0, 0, 0, 0, 0, 0, 0], "Sc from the precursor alone, if its residues can form solids, and its carbon graphite, with no barrier": [0, 0, 0, 0, 0, 0.019, 0.0071], "atoms from Al(CH3CH(CH2)CH3)3 alone, in one dose after a long exposure of the clean face": [0.15, 9.1, 200, 2900, 26000, 170000, 660000], "still_changing_in_the_last_cycle": "225 and 350 to 625 °C", "C left in broken ligands by its first dose": [8.3, 8.0, 6.9, 6.9, 6.8, 7.2, 8.8], "at_125_°C_where_the_cycles_give_no_growth": {"left_on_each_nm2": {"Al*": 14, "O*": 3.2, "Al(CH3CH(CH2)CH3)*": 3.0, "C2*": 2.7}}}, "RPBE": {"outcomes": {"50 to 650 °C": "no growth of Al3Sc"}, "°C": [100, 150, 200, 250, 300, 350, 400], "Sc in a cycle": [0, 0, 0, 0, 0, 0, 0], "Al in a cycle": [0, 0, 0, 0, 0, 0, 0], "Sc from the precursor alone, with no sink for its carbon": [0, 0, 0, 0, 0, 0, 0], "Sc from the precursor alone, if its residues can form solids, and its carbon graphite, with no barrier": [0, 0, 0, 0, 0, 0, 0], "C left in broken ligands by its first dose": [0, 0, 0, 0, 0, 0, 0], "at_400_°C_where_the_cycles_give_no_growth": {"left_on_each_nm2": {"Al*": 0.71}}}, "rev-vdW-DF2, if every adsorbate crowds every other": {"50 to 75 °C": "no growth of Al3Sc, with solid Sc2O3 favoured", "100 °C": "no growth of Al3Sc, with solid C favoured", "125 to 650 °C": "no growth of Al3Sc, with solid C favoured; the co-reactant by itself, from the clean face, goes on depositing its own metal"}}, "one_simulated_cycle": {"about": "Cycle 100 of rev-vdW-DF2's simulation at 400 °C, on each nm². Only the largest amounts are given.", "doses": [{"dose": "Sc(acac)3", "gases_given_off_less_taken_up": {"H2(g)": 0.019}, "left_after_its_purge": {"Al*": 14, "O*": 6.4, "C2*": 3.1, "C*": 0.85}, "change_in_solids": {}}, {"dose": "Al(CH3CH(CH2)CH3)3", "gases_given_off_less_taken_up": {"CH3C(CH2)CH3(g)": 1700000, "H2(g)": 830000, "Al(CH3CH(CH2)CH3)3(g)": -550000, "C2H4(g)": 76, "CH3CH(CH3)CH3(g)": 14, "CH3CCH(g)": 12, "C2H2(g)": 2.6}, "left_after_its_purge": {"Al*": 14, "O*": 6.4, "C2*": 3.0, "C*": 0.98}, "change_in_solids": {"Al(s)": 550000}}], "atoms_still_piling_up_in_each_cycle": {"O": 0.015}}, "simulated_window_up_to_400_°C": {"rev-vdW-DF2": "none", "r²SCAN+rVV10": "none", "optB88-vdW": "none", "RPBE": "none", "agreement": "No functional has one.", "rev-vdW-DF2, if every adsorbate crowds every other": "none"}}